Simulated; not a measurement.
{"formula": "InTa2F11", "space_group": "Ibam", "property": "effective masses", "method": {"name": "r²SCAN without spin–orbit coupling or phonons, as the bare bands' conductivity masses, averaged over each edge's carriers at 300 K", "program": "The DFT code and BoltzTraP2 26.3.1"}, "notes": ["A carrier's mass is the harmonic mean over directions.", "The distance to the next band is the least at one k-point, among the states within 0.1 eV of the edge.", "Spin–orbit coupling on its heavy atoms can change the masses markedly.", "Values are capped at 50 mₑ. A heavier mass is only rough, and the interpolation's noise can make it far too light.", "Coordinates of k are in the reciprocal axes of the conventional cell.", "The remaining notes are on the crystal's structure and ground state.", "The gap of a halide in r²SCAN is typically 25 to 35% too narrow, by our tests.", "With spin–orbit coupling a gap in r²SCAN is usually too narrow, so it needn't be nearer the real one than the gap without."], "caution": "Some of these results are doubtful; see the notes after them.", "structure": {"cell": {"a": 7.865, "b": 10.095, "c": 12.845}, "sites": [["In", "4a", 0, 0, 0.25], ["Ta", "8j", 0.1136, 0.3141, 0], ["F", "4d", 0.5, 0, 0], ["F", "8j", 0.1344, 0.7103, 0], ["F", "16k", 0.0989, 0.1807, 0.1034], ["F", "16k", 0.2366, 0.4034, 0.1051]], "relaxed_in": "r²SCAN", "starting_structure": "a calculated one from the Alexandria database"}, "values": {"electron_mass_mₑ": 4.1, "electron_masses_by_direction_mₑ": {"along b": 2.6, "along a": 2.9, "along c": "over 50"}, "electron_density_of_states_mass_mₑ": 6.1, "effective_density_of_conduction_states_at_300_K_per_cm3": 3.8e+20, "conduction_bottom_at": "Γ", "distance_to_the_next_conduction_band_eV": 0.04, "hole_mass_mₑ": 3.6, "hole_masses_by_direction_mₑ": {"along c": 2.0, "along b": 4.5, "along a": 7.9}, "hole_density_of_states_mass_mₑ": 3.9, "effective_density_of_valence_states_at_300_K_per_cm3": 2e+20, "valence_top_at": "zone-boundary point k = (0, 0, 1)", "distance_to_the_next_valence_band_eV": 0.01}, "ground_state": {"method": "r²SCAN", "program": "dft", "energy_above_hull_meV_per_atom": 45, "magnetic_order": "none"}, "notes_on_the_results": {"notes": ["Electrons, whose edge lies at Γ: 2.61 mₑ along b, 2.92 along a and 92 along c, with a harmonic mean of 4.08. Their density-of-states mass, with all bands and valleys, is 6.07 mₑ. At the edge's own wavevector, the next band lies 0.10 eV higher. Among the states within 0.1 eV of the edge, that vertical distance falls to about 0.04 eV."], "on_the_method": {"known_error": "We have no test on bands as narrow as its electrons' and holes', whose masses depend strongly on the functional, and whose real carriers often hop as small polarons."}}, "run_times": {"this_property": ["r²SCAN single point with band energies, 6 runs (28 atoms, 3×3×3 k-mesh): from 6 s (bands at 24 k-points) to 36 s (bands at 320 k-points) on 16 vCPUs (AMD EPYC), summing to 1.9 min.", "BoltzTraP2, band interpolation and Boltzmann transport (28 atoms, 8 bands, 344 irreducible k-points): 7 s on 4 vCPUs (AMD EPYC).", "Together these used 31 vCPU-minutes."]}}